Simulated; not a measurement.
{"material": "amorphous Si₅₀Al₃₅Sr₁₅ oxynitride with 11% N", "family": "silicate glasses and oxynitrides", "design": {"base": "Si", "second": "Al", "second_percent": 35, "third": "Sr", "third_percent": 15, "fourth": null, "fourth_percent": 0, "nitrogen": 11}, "nominal_atomic_percent": {"Al": 13.53, "N": 6.75, "O": 54.61, "Si": 19.32, "Sr": 5.8}, "method": "One cell of this glass, which learned potentials quenched from the melt and DFT then relaxed. One cell's values scatter about the glass's. Springs kept the hot anions from pairing. So fast a quench leaves more disorder than a real glass has, and the composition may really crystallise or unmix. VASP then calculated the cells in r²SCAN+rVV10 at one k-point, without spin. A learned potential proposes how the ions follow a strain or a field, and directions in which it slides are pinned. That can leave one cell's modulus a fifth too high. The moduli are Voigt's averages, an upper bound. Neighbours are counted within 1.32 times the cation's usual distance to its three nearest anions, and their means are over the cations. The mean bond length averages each kind of bond's median. The formation energy is from the elements' crystals and molecules, with no correction. The electrons' responses are plain r²SCAN's. The spectrum is of independent electrons on a finer mesh, with the empty bands raised by HSE06's shift. Tauc's line is fitted where α is 30,000 to 200,000 per cm, and no gap is given where it ends well below the cells' lowest transitions. The index is at 633 nm, from ε∞ in a finite field, with that spectrum's dispersion.", "check_against_measurements": {"summary": "Against measurements on dense films and bulk glasses of oxides and oxynitrides, this method's mean error, and its root-mean-square error in a change, were: density 1% low and 5% (45 cases); Young's modulus 18% low and 21% (29 cases); index 1% high and 3% (34 cases); dielectric constant κ 3% low and 37% (76 cases); Tauc gap 13% low and 23% (31 cases, and 1 with no value). Over amorphous materials of all sorts, they were 1% high and 2% for 50 bond lengths, and 1% high and 13% for 53 coordination numbers. No formation energy or thermal conductivity was compared.", "properties": {"density": {"bar": "met", "least_change_taken_as_resolved": "12%"}, "Young's modulus": {"bar": "missed, with an error in a change of 21% (23% among films), against a bar of 11% and 64% for predicting no change", "least_change_taken_as_resolved": "26%"}, "refractive index": {"bar": "missed, with an error in a change of 4.1% among films, against a bar of 3.5% and 19% for predicting no change", "least_change_taken_as_resolved": "7%"}, "dielectric constant κ": {"bar": "missed, with an error in a change of 37% (45% among films), against a bar of 15% and 90% for predicting no change", "least_change_taken_as_resolved": "45%"}, "Tauc gap": {"bar": "missed, with an error in a change of 23%, against a bar of 9% and 39% for predicting no change", "least_change_taken_as_resolved": "26%"}, "mean bond length": {"bar": "missed, with an error in a change of 2.7% among films, against a bar of 2% and 22% for predicting no change", "least_change_taken_as_resolved": "4%"}, "mean coordination number": {"bar": "missed, with an error in a change of 13% (15% among films), against a bar of 10% and 69% for predicting no change", "least_change_taken_as_resolved": "17%"}}}, "atoms_in_the_cell": {"Al": 13, "N": 7, "O": 53, "Si": 19, "Sr": 6}, "density_g_per_cm3": 2.978, "youngs_modulus_gpa": 90.802, "mean_coordination": 4.553, "mean_bond_length_angstrom": 1.922, "formation_energy_ev_per_atom": -2.898, "static_dielectric_constant": 7.252, "refractive_index": 1.625, "tauc_gap_ev": 6.027, "bulk_modulus_gpa": 70.706, "shear_modulus_gpa": 35.305, "electronic_dielectric_constant": 2.599, "hse06_gap_between_levels_at_gamma_ev": 4.395, "failures": [], "structure_from_the_learned_potential": {"cubic_cell_side_angstrom": 10.976, "positions_angstrom": {"Al": [[9.922, 7.058, 4.257], [1.501, 8.89, 8.77], [1.815, 7.895, 1.456], [0.479, 10.658, 6.479], [1.401, 1.228, 8.348], [8.74, 6.797, 1.278], [0.814, 5.059, 1.324], [8.225, 2.705, 5.103], [5.381, 2.674, 6.679], [7.29, 4.981, 6.986], [6.082, 3.603, 10.504], [10.936, 6.418, 10.427], [6.027, 10.923, 10.425]], "N": [[0.887, 1.454, 6.576], [10.448, 4.581, 9.864], [6.059, 3.944, 1.324], [7.618, 3.732, 3.691], [4.329, 6.179, 1.398], [1.811, 6.231, 0.261], [0.365, 3.294, 1.192]], "O": [[3.219, 5.091, 7.617], [9.576, 7.578, 5.882], [8.739, 5.387, 7.883], [3.348, 8.743, 1.107], [8.011, 9.371, 4.73], [2.888, 5.628, 5.006], [4.007, 8.165, 5.526], [4.853, 1.042, 6.481], [3.725, 9.871, 7.339], [0.3, 5.993, 4.616], [8.153, 1.05, 4.589], [9.856, 10.141, 6.382], [5.068, 0.389, 0.885], [1.657, 4.621, 2.861], [2.769, 9.49, 9.826], [4.196, 10.587, 3.208], [1.919, 8.035, 7.273], [0.253, 7.788, 9.348], [5.581, 0.076, 8.747], [0.876, 2.082, 9.767], [0.809, 10.455, 8.283], [4.011, 3.383, 5.764], [10.567, 8.367, 3.413], [6.794, 10.462, 2.791], [4.345, 4.764, 10.05], [10.48, 6.222, 1.262], [9.391, 2.098, 10.495], [7.822, 10.883, 10.749], [0.603, 2.565, 4.09], [7.877, 1.92, 1.664], [7.84, 8.804, 7.432], [8.667, 6.312, 3.226], [2.422, 1.927, 2.429], [5.482, 9.168, 10.403], [7.026, 3.254, 6.405], [9.752, 3.21, 5.833], [3.906, 7.205, 9.831], [5.806, 5.679, 7.781], [9.471, 10.59, 2.741], [7.064, 6.466, 1.041], [3.125, 1.153, 8.581], [6.618, 1.943, 10.351], [1.822, 9.962, 5.52], [9.021, 6.622, 10.244], [1.331, 3.998, 6.233], [5.154, 3.263, 8.332], [2.11, 7.224, 3.051], [6.047, 5.906, 3.321], [0.672, 9.319, 1.325], [5.669, 1.853, 3.07], [9.12, 8.523, 1.155], [7.468, 4.41, 9.854], [7.469, 5.822, 5.495]], "Si": [[7.456, 5.395, 3.957], [8.021, 1.494, 0.109], [3.549, 6.023, 10.96], [10.765, 3.004, 10.559], [5.422, 0.336, 2.486], [1.745, 5.934, 3.916], [0.309, 2.759, 5.71], [6.798, 2.908, 2.442], [5.849, 5.602, 1.681], [1.215, 2.92, 2.62], [2.9, 4.471, 6.134], [4.607, 4.777, 8.411], [4.304, 0.337, 7.849], [10.192, 9.24, 2.146], [8.83, 5.142, 9.496], [8.776, 8.984, 6.138], [2.852, 8.94, 6.268], [3.974, 8.673, 10.569], [8.136, 10.678, 3.722]], "Sr": [[0.072, 6.092, 7.149], [4.651, 8.098, 3.24], [5.588, 8.198, 7.627], [3.08, 1.109, 4.664], [9.005, 9.084, 9.605], [2.53, 0.3, 0.705]]}}, "structure_relaxed_by_dft": {"cubic_cell_side_angstrom": 10.952, "positions_angstrom": {"Al": [[9.897, 7.046, 4.252], [1.506, 8.869, 8.752], [1.8, 7.88, 1.45], [0.464, 10.636, 6.472], [1.405, 1.224, 8.338], [8.714, 6.787, 1.279], [0.803, 5.047, 1.321], [8.211, 2.714, 5.087], [5.394, 2.666, 6.682], [7.287, 4.986, 6.97], [6.056, 3.573, 10.452], [10.908, 6.405, 10.405], [6.021, 10.894, 10.407]], "N": [[0.869, 1.458, 6.577], [10.429, 4.561, 9.849], [6.019, 3.919, 1.303], [7.612, 3.734, 3.668], [4.313, 6.181, 1.388], [1.798, 6.213, 0.256], [0.354, 3.28, 1.204]], "O": [[3.204, 5.082, 7.619], [9.557, 7.566, 5.876], [8.736, 5.383, 7.864], [3.328, 8.727, 1.103], [7.989, 9.352, 4.717], [2.895, 5.618, 4.994], [3.994, 8.142, 5.496], [4.878, 1.035, 6.465], [3.702, 9.858, 7.293], [0.298, 5.982, 4.609], [8.133, 1.059, 4.582], [9.811, 10.119, 6.412], [5.043, 0.383, 0.882], [1.659, 4.612, 2.857], [2.782, 9.485, 9.791], [4.185, 10.555, 3.214], [1.912, 8.008, 7.253], [0.254, 7.772, 9.331], [5.568, 0.028, 8.727], [0.899, 2.058, 9.778], [0.821, 10.431, 8.267], [4.02, 3.38, 5.78], [10.545, 8.349, 3.402], [6.785, 10.443, 2.771], [4.327, 4.753, 10.036], [10.453, 6.212, 1.264], [9.384, 2.075, 10.471], [7.813, 10.841, 10.741], [0.617, 2.541, 4.087], [7.864, 1.919, 1.658], [7.788, 8.766, 7.419], [8.639, 6.323, 3.214], [2.448, 1.937, 2.425], [5.49, 9.131, 10.402], [7.025, 3.263, 6.397], [9.734, 3.237, 5.811], [3.887, 7.19, 9.797], [5.793, 5.666, 7.756], [9.463, 10.586, 2.74], [7.05, 6.429, 1.026], [3.134, 1.168, 8.545], [6.604, 1.912, 10.317], [1.788, 9.934, 5.49], [9.004, 6.606, 10.221], [1.333, 3.997, 6.216], [5.163, 3.254, 8.347], [2.103, 7.214, 3.041], [6.022, 5.889, 3.303], [0.667, 9.305, 1.311], [5.655, 1.848, 3.072], [9.091, 8.512, 1.152], [7.452, 4.388, 9.824], [7.455, 5.82, 5.479]], "Si": [[7.435, 5.393, 3.939], [8.012, 1.479, 0.108], [3.528, 6.009, 10.932], [10.751, 2.991, 10.544], [5.404, 0.333, 2.481], [1.744, 5.926, 3.909], [0.309, 2.757, 5.702], [6.777, 2.907, 2.431], [5.822, 5.578, 1.661], [1.222, 2.914, 2.618], [2.9, 4.467, 6.127], [4.598, 4.771, 8.402], [4.303, 0.328, 7.823], [10.167, 9.23, 2.138], [8.816, 5.122, 9.475], [8.738, 8.961, 6.135], [2.83, 8.916, 6.233], [3.972, 8.658, 10.55], [8.118, 10.665, 3.713]], "Sr": [[0.084, 6.092, 7.135], [4.65, 8.08, 3.218], [5.544, 8.172, 7.627], [3.081, 1.104, 4.656], [8.972, 9.065, 9.568], [2.498, 0.312, 0.701]]}}, "run_times": ["melt and quench on the learned potential PET-MAD-S 1.6, 6 runs (96 to 101 atoms): 3,089 to 5,055 s each on 4 vCPUs (Intel Xeon).", "r²SCAN+rVV10 relaxation in VASP, 6 runs (96 to 101 atoms): 230 to 446 s each on 16 vCPUs (AMD EPYC, Intel Xeon).", "r²SCAN response to a field in VASP, 4 runs (96 to 101 atoms): 760 to 1,560 s each on 16 vCPUs (AMD EPYC, Intel Xeon).", "r²SCAN+rVV10 force constants in VASP, 4 runs (96 to 101 atoms): 470 to 770 s each on 16 vCPUs (AMD EPYC, Intel Xeon).", "r²SCAN+rVV10 elastic constants in VASP, 6 runs (96 to 101 atoms): 582 to 1,218 s each on 16 vCPUs (AMD EPYC, Intel Xeon).", "HSE06 levels in VASP, 4 runs (96 to 101 atoms): 99 to 169 s each on 16 vCPUs (AMD EPYC, Intel Xeon).", "r²SCAN optical spectrum in VASP, 4 runs (96 to 101 atoms): 408 to 960 s each on 16 vCPUs (AMD EPYC, Intel Xeon)."]}